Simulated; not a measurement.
{"formula": "YCo3B2", "space_group": "P6/mmm", "property": "relaxed structure and ground state", "method": {"name": "vdW-DF-cx", "program": "VASP 6.6.1", "in_general": "The crystal is relaxed with density functional theory in VASP, a plane-wave PAW code, using vdW-DF-cx, a nonlocal van der Waals functional, with spin. DFT starts from a learned potential's guess (PET-MAD or PET-OMat) where that lies near the starting structure, and from the starting structure too where the guess goes far. A few collinear magnetic orders are tried wherever a moment survives, and the relaxation keeps the starting symmetry unless such an order lowers it. All this is at 0 K, for perfectly ordered crystals, without zero-point energy, spin–orbit coupling or a Hubbard U. VASP gives the energies, forces and stresses, and our own optimiser moves the atoms and the cell, with the stress corrected for the finite cutoff."}, "values": {"volume_Å3_per_atom": 10.64, "density_g_per_cm3": 7.47, "formation_energy_eV_per_atom": -0.55, "band_gap_eV": 0.0, "magnetic_order": "none"}, "structure": {"cell": {"a": 4.952, "c": 3.007}, "sites": [["Y", "1a", 0, 0, 0], ["Co", "3g", 0.5, 0, 0.5], ["B", "2c", "1/3", "2/3", 0]], "relaxed_in": "vdW-DF-cx", "starting_structure": "a measured one from the Crystallography Open Database", "before_relaxation": {"space_group": "P6/mmm", "cell": {"a": 5.051, "c": 3.035}, "sites": [["Y", "1a", 0, 0, 0], ["Co", "3g", 0.5, 0, 0.5], ["B", "2c", "1/3", "2/3", 0]]}}, "measured": ["Measured at an unlisted temperature: a = 5.051 Å and c = 3.035 Å (Ido et al., Journal of Applied Physics, 1994; COD 1510628). The relaxed volume is 4.8% smaller."], "notes_on_the_results": {"notes": ["Relaxed YCo₃B₂: space group P6/mmm, 6 atoms in the primitive cell, 10.64 Å³ per atom, 7.47 g/cm³", "Neighbours: Y has 6 B at 2.86 Å, 12 Co at 2.90 Å and 2 Y at 3.01 Å. Co has 4 B at 2.07 Å, 4 Co at 2.48 Å and 4 Y at 2.90 Å. B has 6 Co at 2.07 Å and 3 Y at 2.86 Å [BCo₆Y₃ tricapped trigonal prism].", "Formation energy: −0.550 eV per atom, from hcp Y (space group P6_3/mmc), ferromagnetic hcp Co (space group P6_3/mmc) and α-rhombohedral B (space group R-3m).", "Magnetism: no moments. No lower state came from starting with parallel or opposed spins.", "Band gap (vdW-DF-cx): none, so it is a metal. The density of states at the Fermi level, averaged over about 0.1 eV, is 0.52 per eV per atom."]}, "run_times": {"this_calculation": ["VASP, vdW-DF-cx single point, 13 runs: from 26 s (6 atoms, 539 k-points, light settings) to 17 min (12 atoms, 294 k-points, spin-polarised, light settings) on 16 vCPUs, summing to 48 min.", "The learned potential PET-OMat, finite-difference Hessian to precondition DFT's relaxation, 2 runs (6 atoms): 7 to 9 s each on 4 vCPUs (Intel Xeon).", "VASP, vdW-DF-cx relaxation, 2 runs (6 atoms, 4 steps): 1.9 min (360 k-points) and 3.8 min (832 k-points) on 16 vCPUs.", "VASP, vdW-DF-cx single point with band energies (6 atoms, 832 k-points, bands at 180 k-points): 80 s on 16 vCPUs (AMD EPYC).", "Together these used 15 vCPU-hours."]}}